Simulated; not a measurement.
{"formula": "C10H3Br2Cl2IN2", "space_group": "P1", "property": "orbital make-up of the electronic states", "method": {"name": "r²SCAN+rVV10, with Löwdin's projections of the states", "program": "our DFT code", "known_error": "In our tests on 61 crystals, our DFT code and VASP agreed within 0.05 eV on a centre and 1 point on a share nine times in ten, but another choice of orbitals often changes a share by 10 to 60% of itself, and typically moves a centre by 0.1 eV, or by 0.3 for an early metal's d and 0.7 for a metal's p."}, "notes": ["Our DFT code projects the states on free atoms' orbitals, made orthogonal by Löwdin's method, and our own script averages over energy, so counts and shares are approximate.", "A shell's centre is the mean energy of the middle 80% of its filled states, over all its element's atoms, and its marks are the means around their 10% and 90% points. Its count includes its share of the bonds, so a formally empty shell has one too.", "What a shell has below the lowest energy that is counted, as in the 2s bands of N, O and F, is left out, so its count can be short.", "Energies are from the valence-band top, and states are counted down to −12 eV. A shell may have gaps between its marks, so its centre is a mean and needn't be a level. Weight in a distant band can pull a mark far out, and the centre too.", "The shares of the highest filled and the lowest empty state are means over any states that are degenerate with them. Those within 0.3 eV can differ, since a flatter band nearby can outweigh that state.", "The rest of the states lies in shells that aren't named, such as most elements' outer s, or in no orbital, as between the atoms.", "These states are calculated without spin–orbit coupling, which would split Br 4p and I 5p.", "The remaining notes are on the crystal's structure and ground state.", "In a crystal of molecules, the gap in r²SCAN+rVV10 was typically 35 to 45% narrower than by G₀W₀ in our tests."], "values": {"filled_shells": {"C 2p": {"electrons_per_atom": 2.6, "centre_eV": -5.33, "lower_mark_eV": -9.9, "upper_mark_eV": -1.2}, "H 1s": {"electrons_per_atom": 0.7, "centre_eV": -6.06, "lower_mark_eV": -9.8, "upper_mark_eV": -3.2}, "N 2p": {"electrons_per_atom": 3.5, "centre_eV": -3.69, "lower_mark_eV": -9.3, "upper_mark_eV": -1.0}, "I 5p": {"electrons_per_atom": 4.8, "centre_eV": -1.4, "lower_mark_eV": -4.5, "upper_mark_eV": -0.3}, "Br 4p": {"electrons_per_atom": 5.0, "centre_eV": -2.41, "lower_mark_eV": -5.6, "upper_mark_eV": -0.7}, "Cl 3p": {"electrons_per_atom": 5.0, "centre_eV": -3.02, "lower_mark_eV": -6.4, "upper_mark_eV": -1.2}}, "shares_within_0.3_eV_of_the_valence_band_top_percent": {"C 2p": 40, "I 5p": 33, "Br 4p": 13, "Cl 3p": 12, "N 2p": 1, "the rest": 1}, "shares_within_0.3_eV_of_the_conduction_band_bottom_percent": {"C 2p": 65, "N 2p": 21, "I 5p": 3, "Br 4p": 1, "Cl 3p": 1, "the rest": 9}, "shares_of_the_highest_filled_state_percent": {"C 2p": 40, "I 5p": 38, "Br 4p": 11, "Cl 3p": 10, "N 2p": 1, "the rest": 1}, "shares_of_the_lowest_empty_state_percent": {"C 2p": 63, "N 2p": 21, "I 5p": 4, "Cl 3p": 1, "the rest": 10}}, "structure": {"cell": {"a": 6.813, "b": 9.011, "c": 11.722, "alpha": 90.53, "beta": 101.25, "gamma": 111.47}, "sites": [["C", "1a", 0, 0, 0], ["C", "1a", 0.0023, 0.852, 0.965], ["C", "1a", 0.0549, 0.4723, 0.3301], ["C", "1a", 0.0562, 0.0569, 0.1252], ["C", "1a", 0.0834, 0.515, 0.4479], ["C", "1a", 0.2688, 0.1412, 0.1836], ["C", "1a", 0.2896, 0.6054, 0.5124], ["C", "1a", 0.3143, 0.1828, 0.3026], ["C", "1a", 0.334, 0.664, 0.6368], ["C", "1a", 0.3467, 0.8177, 0.6681], ["C", "1a", 0.3747, 0.5717, 0.7268], ["C", "1a", 0.4049, 0.8751, 0.7848], ["C", "1a", 0.4155, 0.5916, 0.3385], ["C", "1a", 0.4324, 0.6409, 0.842], ["C", "1a", 0.4613, 0.6443, 0.4559], ["C", "1a", 0.8911, 0.0332, 0.7966], ["C", "1a", 0.8953, 0.0221, 0.1891], ["C", "1a", 0.9386, 0.8028, 0.8455], ["C", "1a", 0.9403, 0.0896, 0.9133], ["C", "1a", 0.9585, 0.0726, 0.3075], ["H", "1a", 0.4176, 0.995, 0.8108], ["H", "1a", 0.4792, 0.2451, 0.3502], ["H", "1a", 0.6246, 0.7133, 0.5024], ["H", "1a", 0.7278, 0.9563, 0.1479], ["H", "1a", 0.8498, 0.1034, 0.728], ["H", "1a", 0.8951, 0.4058, 0.2775], ["N", "1a", 0.16, 0.1482, 0.364], ["N", "1a", 0.2197, 0.511, 0.276], ["N", "1a", 0.4492, 0.7881, 0.8696], ["N", "1a", 0.8888, 0.8908, 0.764], ["I", "1a", 0.0995, 0.7117, 0.0879], ["I", "1a", 0.3451, 0.3369, 0.6848], ["Br", "1a", 0.2846, 0.9504, 0.5537], ["Br", "1a", 0.4966, 0.1949, 0.1029], ["Br", "1a", 0.843, 0.4507, 0.5187], ["Br", "1a", 0.9246, 0.2881, 0.9517], ["Cl", "1a", 0.4888, 0.5356, 0.9571], ["Cl", "1a", 0.6262, 0.633, 0.2661], ["Cl", "1a", 0.7612, 0.0355, 0.3894], ["Cl", "1a", 0.9147, 0.6149, 0.7966]], "relaxed_in": "r²SCAN+rVV10", "starting_structure": "a measured one from the Crystallography Open Database"}, "ground_state": {"method": "r²SCAN+rVV10", "program": "our DFT code", "energy_above_hull_meV_per_atom": 297, "magnetic_order": "none"}, "run_times": {"this_property": ["Our DFT code, r²SCAN+rVV10 single point with density of states (40 atoms, 36 k-points, 315-point k-mesh for the density of states): 4.2 min on 16 vCPUs (AMD EPYC)."]}}